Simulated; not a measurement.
{"formula": "Cd4BeSe5", "space_group": "I-4", "property": "Raman spectrum", "method": {"name": "harmonic modes at Γ, from force constants by displacements in r²SCAN+rVV10, and Born charges and Raman tensors by perturbation theory in r²SCAN, with Placzek's formula for a powder's areas at 532 nm and 300 K, off resonance", "program": "The DFT code, with our own scripts for the modes, their symmetries and their areas", "known_error": "In our tests on 40 insulators, half of 110 measured Raman lines were met within 1.4%, and nine in ten within 7%; the line of largest area was the one that is measured strongest in 8 of 10 crystals (whose spectra we took from memory), and no efficiency was set against a measured one."}, "notes": ["Strongest means of largest area. Widths aren't calculated, and a narrow line may stand taller.", "Only a few kinds of bond are examined in naming a mode's motion, so it may also stretch others.", "The remaining notes are on the crystal's structure and ground state.", "The gap in r²SCAN+rVV10 is typically 20 to 30% too narrow, by our tests."], "caution": "Some of these results are doubtful; see the notes after them.", "structure": {"cell": {"a": 9.291, "c": 5.929}, "sites": [["Cd", "8g", 0.1036, 0.2903, 0.4995], ["Be", "2a", 0, 0, 0], ["Se", "2c", 0, 0.5, 0.25], ["Se", "8g", 0.085, 0.8198, 0.7844]], "relaxed_in": "r²SCAN+rVV10", "starting_structure": "a calculated one, made by putting other elements into a structure from the Materials Project or the Crystallography Open Database and relaxing it with the learned potential PET-OMat"}, "values": {"lines_allowed_by_symmetry": 20, "strongest_line_cm-1": 77, "strongest_line_percent_of_area": 29, "strongest_line_efficiency_1e-9_per_cm_per_sr": 640, "total_efficiency_1e-9_per_cm_per_sr": 2200, "lines": [{"frequency_cm-1": 51, "symmetry": "A", "area_percent_of_strongest": "<1", "kinetic_energy_and_motion": "Cd 72%, Se 28%"}, {"frequency_cm-1": 52, "symmetry": "B", "area_percent_of_strongest": "<1", "kinetic_energy_and_motion": "Cd 74%, Se 26%"}, {"frequency_cm-1": 55, "symmetry": "E", "area_percent_of_strongest": 25, "kinetic_energy_and_motion": "Cd 72%, Se 28%"}, {"frequency_cm-1": 59, "symmetry": "A", "area_percent_of_strongest": 6, "kinetic_energy_and_motion": "Cd 74%, Se 26%"}, {"frequency_cm-1": 77, "symmetry": "E", "area_percent_of_strongest": 100, "kinetic_energy_and_motion": "Cd 69%, Se 29%"}, {"frequency_cm-1": 85, "symmetry": "B", "area_percent_of_strongest": 27, "kinetic_energy_and_motion": "Cd 68%, Se 30%"}, {"frequency_cm-1": 126, "symmetry": "A", "area_percent_of_strongest": 14, "kinetic_energy_and_motion": "Cd 93%"}, {"frequency_cm-1": 148, "symmetry": "E", "area_percent_of_strongest": 16, "kinetic_energy_and_motion": "Se 67%, Cd 32%; stretches Cd–Se"}, {"frequency_cm-1": 157, "symmetry": "B", "area_percent_of_strongest": 11, "kinetic_energy_and_motion": "Se 53%, Cd 45%; stretches Cd–Se"}, {"frequency_cm-1": 171, "symmetry": "B", "area_percent_of_strongest": 8, "kinetic_energy_and_motion": "Se 85%; stretches Cd–Se"}, {"frequency_cm-1": 173, "symmetry": "E", "area_percent_of_strongest": 4, "kinetic_energy_and_motion": "Se 78%, Cd 22%; turns BeSe₄ groups"}, {"frequency_cm-1": 176, "symmetry": "A", "area_percent_of_strongest": 5, "kinetic_energy_and_motion": "Se 69%, Cd 31%; turns BeSe₄ groups"}, {"frequency_cm-1": 183, "symmetry": "E", "area_percent_of_strongest": 6, "kinetic_energy_and_motion": "Se 71%, Cd 29%; stretches Cd–Se"}, {"frequency_cm-1": 183, "symmetry": "B", "area_percent_of_strongest": 3, "kinetic_energy_and_motion": "Se 80%, Cd 19%; bends BeSe₄ groups"}, {"frequency_cm-1": 194, "symmetry": "B", "area_percent_of_strongest": "<1", "kinetic_energy_and_motion": "Se 73%, Cd 27%; stretches Cd–Se"}, {"frequency_cm-1": 195, "symmetry": "A", "area_percent_of_strongest": 63, "kinetic_energy_and_motion": "Se 93%; stretches Be–Se symmetrically"}, {"frequency_cm-1": 200, "symmetry": "E", "area_percent_of_strongest": 13, "kinetic_energy_and_motion": "Se 76%, Cd 24%; stretches Cd–Se"}, {"frequency_cm-1": 201, "symmetry": "A", "area_percent_of_strongest": 3, "kinetic_energy_and_motion": "Se 77%, Cd 23%; bends BeSe₄ groups"}, {"frequency_cm-1": 440, "symmetry": "B", "area_percent_of_strongest": 16, "kinetic_energy_and_motion": "Be 95%; stretches Be–Se antisymmetrically"}, {"frequency_cm-1": 446, "symmetry": "E", "area_percent_of_strongest": 27, "kinetic_energy_and_motion": "Be 95%; stretches Be–Se antisymmetrically"}], "optical_modes_by_where_symmetry_allows_them": {"Raman": "6A", "Raman and infrared": "7B + 7E"}, "mean_electronic_permittivity": 6.37}, "ground_state": {"method": "r²SCAN+rVV10", "program": "dft", "energy_above_hull_meV_per_atom": 15, "magnetic_order": "none"}, "notes_on_the_results": {"notes": ["For the three strongest lines, the sites with at least 15% of the kinetic energy are: Cd (69%) and Se2 (28%) in the E line at 77 cm⁻¹; Se2 (93%) in the A line at 195 cm⁻¹; Be (95%) in the E line at 446 cm⁻¹. An element's sites are numbered in the structure's order.", "With a least direct gap of only 1.48 eV in r²SCAN+rVV10, the Raman strengths are rough, and in our test a gap of 1.2 eV gave ZnO the wrong strongest line. They grow fast as a gap narrows, so any error in the gap shows in them, and a laser of 2.33 eV that is near the real gap, or above it, gives other strengths, by resonance.", "Polar modes are given at their transverse frequencies, with only the Raman area that is scattered within about 15 cm⁻¹ of those. Their longitudinal and oblique waves scatter at other frequencies, up to 462 cm⁻¹, and are left out of the lines, the total and the shares.", "A separate calculation of its harmonic spectrum, by frozen waves, found no imaginary mode at its own wavevectors."]}, "run_times": {"this_property": ["r²SCAN+rVV10 finite-difference Γ-point phonons with their ground state (10 atoms, 96 k-points): 97 s on 16 vCPUs (AMD EPYC).", "r²SCAN DFPT permittivity and Born charges with their ground state (10 atoms, 96 k-points, 8×8×8 k-mesh for the density and further k-points of its own for the field's response): 92 s on 16 vCPUs (AMD EPYC).", "r²SCAN DFPT Raman tensors and χ⁽²⁾ with their ground state (10 atoms, 4×4×4 k-mesh, 8×8×8 k-mesh for the density and further k-points of its own for the field's response): 11 min on 16 vCPUs (AMD EPYC).", "Together these used 3.9 vCPU-hours."]}}